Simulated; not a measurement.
{"formula": "Y2SiO4(CO3)", "space_group": "P-1", "property": "vacancy", "of": {"defect": "O vacancy", "site": ["O", "2i", 0.4774, 0.3538, 0.122], "charge": 0}, "method": {"name": "r²SCAN supercell, relaxed in a fixed cell", "program": "dft", "known_error": "In 25 pure metals the vacancy's energy was 0.3 eV from the measured one on average and up to 1.1 eV off, and O's in twelve oxides 0.8 eV and up to 1.9; no alloy or metallic compound was checked, and of magnetic compounds only two oxides, whose O vacancies were 0.3 and 0.9 eV too high."}, "notes": ["It is in a supercell of 110 atoms that repeats every 10.2 Å.", "In the compound the chemical potential of O is at most its element's, and wherever it is lower, the vacancy costs less by as much.", "Only the neutral defect was calculated, though in a crystal with a gap a charged one may cost less.", "An element's sites are numbered in the order in which the structure lists them.", "The remaining notes are on the crystal's structure and ground state.", "The gap in r²SCAN is typically 20 to 30% too narrow, by our tests."], "values": {"formation_energy_with_its_atom_put_in_its_element_eV": 4.92, "the_same_with_no_atom_moved_eV": 5.24, "element_as": "O₂ molecules", "change_of_net_moment_muB": 0.0}, "structure": {"cell": {"a": 6.464, "b": 6.579, "c": 6.654, "alpha": 95.62, "beta": 116.35, "gamma": 92.57}, "sites": [["Y", "2i", 0.2437, 0.3317, 0.3113], ["Y", "2i", 0.2489, 0.0858, 0.7983], ["Si", "2i", 0.2365, 0.842, 0.2587], ["C", "2i", 0.3054, 0.5891, 0.7666], ["O", "2i", 0.0204, 0.2483, 0.9377], ["O", "2i", 0.1567, 0.7159, 0.75], ["O", "2i", 0.1679, 0.0161, 0.4114], ["O", "2i", 0.2348, 0.4031, 0.6653], ["O", "2i", 0.3727, 0.6679, 0.4072], ["O", "2i", 0.3862, 0.9667, 0.1591], ["O", "2i", 0.4774, 0.3538, 0.122]], "relaxed_in": "r²SCAN", "starting_structure": "a measured one from the Crystallography Open Database"}, "ground_state": {"method": "r²SCAN", "program": "dft", "energy_above_hull_meV_per_atom": 0, "magnetic_order": "none"}, "notes_on_the_results": {"notes": ["Of the sites that DFT relaxed, the cheapest is O7.", "Relaxing moves the nearest atom, C, by 0.17 Å inwards.", "The crystal's gap in r²SCAN is 5.58 eV, and the vacancy leaves 2.0 electrons in it, about 1.5 eV above the valence band. Its empty levels lie down to about 0.2 eV under the conduction band.", "A learned potential (PET-OMat) gave DFT its first guesses, and found no other low minimum by pushing the atoms around this vacancy. Also relaxed: O2, 0.17 eV higher (its largest move is O's 0.54 Å, its shortest new contact is C–Y at 2.90 Å and its highest filled level lies about 1.5 eV above the valence band); O4, 0.17 eV higher (its largest move is C's 0.21 Å and its highest filled level lies about 1.5 eV above the valence band). Further sites were relaxed only with that potential, which puts O5, O6, O1 and O3 higher, though it can misrank them."]}, "run_times": {"this_property": ["The learned potential PET-OMat, relaxations of a supercell with a vacancy (109 atoms, 7 defect positions): 4.7 min on 16 vCPUs (AMD EPYC).", "r²SCAN relaxation in a fixed cell, 5 runs (8 k-points): from 38 s (110 atoms, 6 steps) to 1.9 min (109 atoms, 12 steps) on 16 vCPUs (AMD EPYC), summing to 4.9 min.", "r²SCAN single point, 13 runs: from 9 s (22 atoms, 90 k-points) to 58 s (109 atoms, 8 k-points, spin-polarised) on 16 vCPUs (AMD EPYC), summing to 9.0 min.", "r²SCAN single point (22 atoms, 40 k-points): 12 s on 4 vCPUs (AMD EPYC).", "Together these used 5.0 vCPU-hours.", "Its runs, timed or not, include those on the perfect crystal, but not any shared ones behind its element's energy."]}}